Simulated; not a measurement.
{"formula": "UGeMoO6", "space_group": "P4_2nm", "property": "magnetic ground state among collinear orders", "method": {"name": "r²SCAN+U (U = 1 eV on uranium and 2.7 eV on Mo)", "program": "dft", "known_error": "On oxides and halides of Ce and uranium we have tested it on only two measured magnets, which are too few to give its error."}, "notes": ["The moments are spins alone, and a site's is that within a sphere whose radius is about 0.4 of its atom's shortest bond. That holds only a third to three quarters of a 4d or 5d ion's spin.", "The values with spin–orbit coupling rest on a further run, with no atom moved and the spins started along c. All the others leave it out. A small change in an actinide's spin doesn't show that the coupling matters little.", "The moments on uranium are the spins alone, without the orbital moment, which opposes the spin and is usually as large or larger. The real moments on uranium, and their order, may be quite different, or they may vanish.", "The gap in r²SCAN+U may be too narrow, but a U on Mo or W can also open a gap in a crystal that is really a metal."], "caution": "Some of these results are doubtful; see the notes after them.", "structure": {"cell": {"a": 4.774, "c": 9.553}, "sites": [["U", "2a", 0, 0, 0], ["Ge", "2a", 0, 0, 0.3339], ["Mo", "2a", 0, 0, 0.6686], ["O", "4c", 0.1812, 0.1812, 0.487], ["O", "4c", 0.1876, 0.1876, 0.1849], ["O", "4c", 0.2142, 0.2142, 0.8338]], "relaxed_in": "r²SCAN+U (U = 1 eV on uranium and 2.7 eV on Mo)", "starting_structure": "a calculated one from the Alexandria database"}, "values": {"magnetic_order": "ferromagnetic", "kind_of_order_is_decided_in_this_method": true, "net_moment_μB_per_formula_unit": 4.0, "magnetisation_T": 0.43, "site_moments_μB": {"U": 1.0, "Mo": 1.71}, "with_spin_orbit": {"sizes_of_spin_moments_μB": {"U": 0.93, "Mo": 1.71}, "net_spin_moment_μB_per_formula_unit": 3.93}, "without_it_on_the_same_k_points": {"sizes_of_spin_moments_μB": {"U": 1.0, "Mo": 1.71}, "net_spin_moment_μB_per_formula_unit": 4.0}, "list_of_orders": [{"order": "parallel spins", "energy_meV_per_magnetic_atom": 0}, {"order": "spins opposed in all of the Mo–U pairs at 3.17 Å, none at 3.74 Å and none of the U–U pairs at 4.77 Å", "energy_meV_per_magnetic_atom": 1.3}, {"order": "spins opposed in none of the Mo–U pairs at 3.17 Å, 1/4 at 3.74 Å and half of the U–U pairs at 4.77 Å", "energy_meV_per_magnetic_atom": 2.9}, {"order": "Mo opposed to U (spins opposed in all of the Mo–U pairs at 3.17 Å, all at 3.74 Å and none of the U–U pairs at 4.77 Å)", "energy_meV_per_magnetic_atom": 22}]}, "ground_state": {"method": "r²SCAN+U", "program": "dft", "energy_above_hull_meV_per_atom": 55}, "notes_on_the_results": {"notes": ["By their coarse meshes of k-points, the list's energies can be several meV off.", "This is the lowest state found from 16 collinear starts. The list's distances and energies, per U or Mo atom, are from rougher runs with fewer k-points, on the structure relaxed from parallel spins. With the two compared states relaxed and with the full k-points, the best other state lies 0.8 meV per U or Mo atom higher. The list leaves out further states, from +5.6 up.", "The electrons with a U may settle in several states, and this is the lowest that a search found in this cell."]}}